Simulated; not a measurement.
{"formula": "PtIBr3", "space_group": "Cc", "property": "relaxed structure and formation energy", "method": {"name": "r²SCAN+rVV10", "program": "dft", "known_error": "On crystals of molecules or chains in our tests, it missed measured formation enthalpies by 0.07 eV per atom and volumes by 3% on average. Its competing phases and elements may have used any of our builds. Put on one zero, their energies agreed within 0.13 meV per atom in nine of ten, but about one magnetic run in fifty ended in another state."}, "notes": ["A learned potential took the relaxation's first steps, and DFT finished it. No distortion of lower symmetry was looked for, except any that an order of spins or orbitals brings, so the crystal may be unstable against one.", "The values with spin–orbit coupling rest on a further run, with no atom moved. All the others leave it out.", "The hull is built from a list of measured and predicted phases of these elements, in the same method. Most of those were relaxed by a learned potential and then loosely by DFT, which in a few left the potential's cell as it was.", "In our tests the cohesive energies of 22 transition metals missed by 0.4 eV per atom on average, and a compound carries its elements' errors in proportion.", "A label such as Br1 counts that element's sites, in the structure's order.", "The formation energy is relative to fcc Pt, solid I₂ and solid Br₂.", "Our list of phases has no other structure of this formula, so none was compared.", "With spin–orbit coupling a gap in r²SCAN+rVV10 is usually too narrow, so it needn't be nearer the real one than the gap without."], "caution": "Some of these results are doubtful; see the notes after them.", "values": {"formation_energy_eV_per_atom": -0.259, "energy_above_hull_meV_per_atom": 29, "cohesive_energy_eV_per_atom": 2.66, "band_gap_eV": 0.83, "gap_is_direct": false, "least_direct_gap_eV": 0.89, "density_g_per_cm3": 6.28, "volume_Å3_per_atom": 29.7, "magnetic_order": "none", "formation_energy_with_spin_orbit_eV_per_atom": -0.254, "band_gap_with_spin_orbit_eV": 0.71, "least_direct_gap_with_spin_orbit_eV": 0.73, "dimensions_of_bonding": 1, "is_polar": true, "nearest_neighbours_Å": {"Pt–Br": 2.45, "Pt–I": 2.63}, "neighbours": {"Pt": "5 Br at 2.45 to 2.59 Å and 1 I at 2.63 Å [PtBr₅I octahedron, angles 86 to 94°]", "I": "1 Pt at 2.63 Å", "Br1": "2 Pt at 2.49 and 2.54 Å (94° apart)", "Br2": "1 Pt at 2.45 Å", "Br3": "2 Pt at 2.48 and 2.59 Å (93° apart)"}, "shortest_distances_of_other_pairs_Å": {"Pt–Pt": 3.68}, "lowest_mixture_of_other_formulas": [{"formula": "PtBr4", "space_group": "Pbca", "share_of_atoms": 0.5, "formation_energy_eV_per_atom": -0.318, "structure_is_by_analogy": true}, {"formula": "PtI2Br2", "space_group": "Cmmm", "share_of_atoms": 0.5, "formation_energy_eV_per_atom": -0.259, "structure_is_from": "Alexandria"}], "energy_above_that_mixture_meV_per_atom": 29}, "structure": {"cell": {"a": 7.436, "b": 15.23, "c": 6.404, "beta": 125.02}, "sites": [["Pt", "4a", 0, 0.0597, 0], ["I", "4a", 0.2558, 0.1809, 1.0099], ["Br", "4a", 0.2283, 0.0581, 0.4746], ["Br", "4a", 0.2644, 0.329, 0.5048], ["Br", "4a", 0.2691, 0.439, 0.0276]], "relaxed_in": "r²SCAN+rVV10", "before_relaxation": {"source": "a calculated one from the Alexandria database", "space_group": "Cc", "cell": {"a": 7.369, "b": 15.762, "c": 6.522, "beta": 98.47}, "sites": [["Pt", "4a", 0, 0.0592, 0], ["I", "4a", 0.2203, 0.1792, 0.8902], ["Br", "4a", 0.1918, 0.0567, 0.3501], ["Br", "4a", 0.2932, 0.3303, 0.6116], ["Br", "4a", 0.3068, 0.4405, 0.1513]]}}, "notes_on_the_results": {"notes": ["The crystal's relaxation moved far from the starting structure.", "Through its 1 I and 5 Br, Pt shares edges with 2 Pt.", "The strongest bonds, judged by their lengths, form chains, and the shortest contact between those is I–Br at 3.79 Å.", "No moments survive from a start with parallel spins.", "The band gap is indirect, from the zone-boundary point k = (0, 1, 0) to a point near k = (0.25, 1, 0.12). The least direct gap lies at a point near k = (0.21, 1, 0.14). Here k is in the reciprocal axes of the conventional cell.", "In our tests on compounds of Rh, Ir, Pd, Pt or Au with oxygen or a halogen, so narrow a gap in r²SCAN+rVV10 was typically 45 to 65% narrower than HSE06's, which may itself be too wide."]}, "run_times": {"relaxation_and_ground_state": ["The learned potential PET-MAD, first guess at the structure, which DFT may not use (10 atoms): 16 s on 4 vCPUs (Intel Xeon).", "r²SCAN+rVV10 single point, 2 runs (10 atoms): 22 s (40 k-points) and 36 s (32 k-points, spin-polarised) on 4 vCPUs (Intel Xeon).", "r²SCAN+rVV10 single point (10 atoms, 128 k-points): 16 s on 16 vCPUs (Intel Xeon).", "r²SCAN+rVV10 relaxation, 3 runs (10 atoms): from 6 s (60 k-points, 2 steps) to 40 s (60 k-points, 15 steps) on 16 vCPUs, summing to 59 s.", "r²SCAN+rVV10 single point with band energies, 2 runs (10 atoms, 80 k-points): 8 s (bands at 56 k-points) and 44 s (bands at 140 k-points) on 16 vCPUs.", "r²SCAN+rVV10+SOC single point with band energies, 2 runs (10 atoms, 40 k-points): 9 s (bands at 14 k-points) and 24 s (with a search for the band edges over many further k-points) on 16 vCPUs.", "Together these used 48 vCPU-minutes."]}}